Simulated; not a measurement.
{"formula": "CsBa2SnS4Cl", "space_group": "I4/mcm", "property": "dielectric response", "method": {"name": "r²SCAN perturbation theory for the field, and r²SCAN+rVV10 finite displacements for the vibrations, at 0 K", "program": "dft", "known_error": "In our tests against measurements, in r²SCAN, electronic permittivities of main-group and closed-shell compounds were typically 4% too high (65 crystals), and static ones under 20 were 4% off (85, mostly measured at room temperature)."}, "notes": ["The indices and the reflectance, at normal incidence, hold well below the gap and above the vibrations, and the polarisability is by Clausius and Mossotti's relation. A single permittivity is a mean over directions, and the single index and the reflectance follow from the mean electronic permittivity. The principal indices are listed lowest first, and the birefringence is their spread.", "Tensors have x along a and y in the plane of a and b, and a Born tensor is that of the atom at its site's listed position, with a row for each direction of the field.", "The listed frequencies are harmonic, at Γ and transverse, with each degenerate set given once. Stability away from Γ wasn't calculated.", "The values leave out spin–orbit coupling.", "The remaining notes are on the crystal's structure and ground state.", "The gap in r²SCAN+rVV10 is typically 20 to 30% too narrow, by our tests."], "values": {"static_permittivity": 9.88, "electronic_permittivity": 4.28, "ionic_permittivity": 5.6, "refractive_index": 2.07, "principal_refractive_indices": [2.022, 2.022, 2.158], "birefringence": 0.137, "reflectance_below_the_gap": 0.121, "electronic_polarisability_Å3_per_formula_unit": 33.6, "static_permittivity_tensor": [[9.52, 0, 0], [0, 9.52, 0], [0, 0, 10.6]], "electronic_permittivity_tensor": [[4.09, 0, 0], [0, 4.09, 0], [0, 0, 4.66]], "born_charges_e": [{"site": "Cs", "mean": 1.28, "tensor": [[1.32, 0, 0], [0, 1.32, 0], [0, 0, 1.19]]}, {"site": "Ba", "mean": 2.73, "tensor": [[2.69, 0.53, 0], [0.53, 2.69, 0], [0, 0, 2.82]]}, {"site": "Sn", "mean": 3.0, "tensor": [[2.5, 0, 0], [0, 2.5, 0], [0, 0, 3.98]]}, {"site": "S", "mean": -2.06, "tensor": [[-1.88, -0.38, -0.43], [-0.38, -1.88, -0.43], [-0.43, -0.43, -2.42]]}, {"site": "Cl", "mean": -1.5, "tensor": [[-1.68, 0.17, 0], [-0.17, -1.68, 0], [0, 0, -1.13]]}], "infrared_active_frequencies_cm-1": [63, 67, 67, 104, 118, 125, 129, 132, 142, 162, 175, 361, 375], "permittivity_that_each_adds": [0.0, 0.0, 0.02, 1.16, 1.03, 0.08, 1.41, 0.08, 0.61, 0.44, 0.25, 0.29, 0.24], "other_optical_frequencies_cm-1": [47, 58, 62, 63, 75, 88, 94, 99, 102, 105, 111, 112, 120, 129, 144, 154, 164, 165, 192, 193, 346, 372, 375, 384], "highest_polar_longitudinal_frequency_cm-1": 407}, "structure": {"cell": {"a": 8.719, "c": 14.182}, "sites": [["Cs", "4a", 0, 0, 0.25], ["Ba", "8h", 0.1607, 0.6607, 0], ["Sn", "4b", 0, 0.5, 0.25], ["S", "16l", 0.1448, 0.6448, 0.3616], ["Cl", "4c", 0, 0, 0]], "relaxed_in": "r²SCAN+rVV10", "starting_structure": "a calculated one from the Open Quantum Materials Database"}, "ground_state": {"method": "r²SCAN+rVV10", "program": "dft", "energy_above_hull_meV_per_atom": 0, "magnetic_order": "none"}, "notes_on_the_results": {"notes": ["Of the 5.60 that the ions add to the mean permittivity, 1.41 comes from the vibration at 129 cm⁻¹ (kinetic energy 46% Ba, 39% S and 12% Sn), 1.16 from that at 104 cm⁻¹ (37% Sn, 34% Ba and 26% S) and 1.03 from that at 118 cm⁻¹ (43% S, 35% Cl and 21% Ba). The polar vibrations' mean frequency, weighted by what each adds and taken over inverse squares, is 129 cm⁻¹.", "The lowest optical vibration's kinetic energy is 40% Ba, 36% Sn and 16% S, and the highest one's 80% S and 20% Sn.", "The structure's symmetry forbids piezoelectricity."]}, "run_times": {"this_property": ["r²SCAN+rVV10 finite-difference Γ-point phonons with their ground state (18 atoms, 3×3×3 k-mesh): 78 s on 16 vCPUs (AMD EPYC).", "r²SCAN DFPT permittivity and Born charges with their ground state (18 atoms, 3×3×3 k-mesh, further k-points of its own for the field's response): 18 s on 16 vCPUs (AMD EPYC).", "Together these used 26 vCPU-minutes."]}}